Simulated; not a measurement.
{"formula": "BaCa2Ti2H14", "space_group": "I4/mmm", "property": "lattice thermal conductivity", "of": {"temperature_K": 600}, "method": {"name": "the phonons' Boltzmann equation with three-phonon, four-phonon and isotope scattering, and wave-like tunnelling between branches, on forces from r²SCAN", "program": "The DFT code, phono3py 4.13 and FourPhonon 1.3, with our own scripts for the force constants", "known_error": "In our test of r²SCAN near 300 K on 7 crystals with such strongly damped phonons, it was typically a factor of 1.4 from the measured value, and mostly too low. None of those was a metal or a magnet, or held hydrogen."}, "notes": ["Ba and Ca are ordered here on sites with like surroundings, over which a real sample may mix them at random. The conductivity is the ordered model's. Scattering by disorder is left out, so the disordered alloy's may be several times lower, above all where it mixes unlike masses.", "The conductivity is a mean over directions, for the perfect lattice as it is at 0 K, whether or not that survives to this temperature.", "The force constants were fitted to the forces in 66 randomly displaced supercells, with Born charges found by perturbation theory with r²SCAN.", "The strongest bonds set the cubic forces' share, which says little of a loosely held atom.", "The carriers' medians are weighted by the heat that each mode carries, and that of the free path needn't be the product of the other two. These medians follow whichever modes still carry the heat, so more scattering can raise them.", "Branches are counted from the lowest at each wavevector.", "The phonons' mesh has 294 wavevectors, and a listed mode's share of the heat is that of all its equivalent wavevectors together. The modes nearest Γ also stand for the longer waves that the mesh misses, so their shares, and those of the lowest frequencies, depend on the mesh.", "Tunnelling between branches is in the conductivity, and is left out of the shares of the heat and of the medians.", "Hydrogen's zero-point motion is large, and its effect on the force constants is left out. In our test, r²SCAN gave LiH 1.5 times its measured conductivity, and NaH 3 times a pressed pellet's.", "Wavevectors q are in the reciprocal axes of the conventional cell.", "The remaining notes are on the crystal's structure and ground state.", "The gap in r²SCAN is typically 20 to 30% too narrow, by our tests."], "caution": "Some of these results are doubtful; see the notes after them.", "values": {"conductivity_W_per_m_K": 3.7, "conductivity_by_axis_W_per_m_K": {"a": 3.5, "b": 3.5, "c": 3.9}, "isotopically_pure_conductivity_W_per_m_K": 3.7, "conductivity_in_100_nm_grains_W_per_m_K": 2.8, "conductivity_by_axis_within_one_100_nm_grain_W_per_m_K": {"a": 2.8, "b": 2.8, "c": 2.9}, "frequency_below_which_heat_is_carried_in_100_nm_grains_cm-1": {"50%": 70, "90%": 213}, "percent_of_heat_by_the_lowest_three_branches_in_100_nm_grains": 58, "lattice_thermal_diffusivity_mm2_per_s": 1.2, "isochoric_heat_capacity_MJ_per_m3_K": 3.04, "heat_carriers": {"median_free_path_nm": 24, "median_speed_km_per_s": 2.9, "median_lifetime_ps": 8.5, "percent_of_heat_capacity_that_carries_half_the_heat": 0.6}, "frequency_below_which_heat_is_carried_cm-1": {"50%": 65, "90%": 185}, "percent_of_heat_by_frequency_cm-1": {"0 to 50": 28, "50 to 75": 35, "75 to 100": 5, "100 to 125": 4, "125 to 150": 9, "150 to 175": 6, "175 to 200": 4, "200 to 225": 3, "225 to 250": 2, "over 250": 4}, "percent_of_heat_by_branch": {"1": 26, "2": 22, "3": 19, "4": 4, "5": 6, "6": 8, "7 to 57": 15}, "modes_that_carry_the_most_heat": [{"branch": 3, "at": "q = (1/7, 0, 0)", "equivalent_wavevectors": 4, "frequency_cm-1": 51, "speed_km_per_s": 5.1, "lifetime_ps": 13, "percent_of_heat": 6.3}, {"branch": 1, "at": "q = (1/7, 0, 1/3)", "equivalent_wavevectors": 8, "frequency_cm-1": 41, "speed_km_per_s": 2.9, "lifetime_ps": 23, "percent_of_heat": 5.9}, {"branch": 2, "at": "q = (1/7, 0, 0)", "equivalent_wavevectors": 4, "frequency_cm-1": 35, "speed_km_per_s": 3.7, "lifetime_ps": 19, "percent_of_heat": 5.0}, {"branch": 3, "at": "q = (0, 0, 1/3)", "equivalent_wavevectors": 2, "frequency_cm-1": 50, "speed_km_per_s": 5.2, "lifetime_ps": 20, "percent_of_heat": 4.3}, {"branch": 3, "at": "q = (1/7, 0, 1/3)", "equivalent_wavevectors": 8, "frequency_cm-1": 70, "speed_km_per_s": 4.1, "lifetime_ps": 7.5, "percent_of_heat": 3.8}, {"branch": 1, "at": "q = (1/7, 0, 0)", "equivalent_wavevectors": 4, "frequency_cm-1": 34, "speed_km_per_s": 3.5, "lifetime_ps": 15, "percent_of_heat": 3.4}, {"branch": 2, "at": "q = (1/7, 0, 1/3)", "equivalent_wavevectors": 8, "frequency_cm-1": 45, "speed_km_per_s": 3.3, "lifetime_ps": 9.9, "percent_of_heat": 3.3}, {"branch": 2, "at": "q = (0, 0, 1/3)", "equivalent_wavevectors": 2, "frequency_cm-1": 32, "speed_km_per_s": 3.7, "lifetime_ps": 29, "percent_of_heat": 3.1}], "heat_capacity_weighted_anharmonic_linewidth_percent_of_frequency": 4.3, "that_linewidth_without_four_phonon_scattering_percent": 2.7, "cubic_forces_at_classical_thermal_displacements_percent_of_harmonic": 23, "four_phonon_percent_of_heat_carrying_phonons_scattering": 13, "tunnelling_percent_of_conductivity": 12}, "structure": {"cell": {"a": 5.191, "c": 13.646}, "sites": [["Ba", "2a", 0, 0, 0], ["Ca", "4d", 0, 0.5, 0.25], ["Ti", "4e", 0, 0, 0.4039], ["H", "4e", 0, 0, 0.2703], ["H", "8j", 0.2392, 0.5, 0], ["H", "16m", 0.2345, 0.2345, 0.3585]], "relaxed_in": "r²SCAN", "starting_structure": "a calculated one from the Open Quantum Materials Database"}, "ground_state": {"method": "r²SCAN", "program": "dft", "energy_above_hull_meV_per_atom": 0, "magnetic_order": "none"}, "notes_on_the_results": {"notes": ["The conductivity would be 16% higher without four-phonon scattering, and 1% lower in the relaxation-time approximation.", "Our own correction for the longest sound waves, which phono3py's mesh samples poorly, gives 16% of the conductivity.", "The grains' walls are taken to scatter every phonon. The conductivity in grains includes 0.45 W/(m K) of tunnelling, which was calculated again with the walls' scattering added to the modes' widths. The values by axis within one grain include tunnelling.", "Tunnelling isn't calculated again for the mean values without four-phonon scattering and with one isotope of each element, but is held at 0.45 W/(m K).", "By the fitted force constants, the lowest optical mode at Γ is 106 cm⁻¹, moving the atoms mostly perpendicular to c, with 56% of its kinetic energy on Ba, 30% on Ca and 12% on Ti; and the lowest mode of the waves that double the cell, at the zone-boundary point q = (0, 0, 1), is 72 cm⁻¹, moving the atoms mostly perpendicular to c, with 92% of its kinetic energy on Ba. A mode can be low because its atoms are heavy, so these shares needn't show which atom is held most loosely.", "At 600 K its phonons are strongly damped. Heat then also shifts their frequencies, which is left out, and can change the value by a third or more.", "A separate calculation of its harmonic spectrum, by frozen waves, found no imaginary mode at its own wavevectors."]}, "run_times": {"this_property": ["Drawing of randomly displaced supercells: 2 s on 4 vCPUs (AMD EPYC).", "r²SCAN single point, 70 runs: from 8 s (57 atoms, 18 k-points) to 17 s (95 atoms, 18 k-points) on 16 vCPUs (AMD EPYC), summing to 13 min.", "r²SCAN DFPT permittivity and Born charges with their ground state (19 atoms, 100 k-points, further k-points of its own for the field's response): 11 s on 16 vCPUs (AMD EPYC).", "phono3py and FourPhonon, phonon Boltzmann transport with three-phonon scattering and randomly sampled four-phonon processes, after a fit of force constants to given forces (19 atoms, 294 three-phonon q-points): 3.7 min on 16 vCPUs (AMD EPYC).", "Together these used 4.6 vCPU-hours."]}}